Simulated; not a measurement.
{"material": "amorphous Ta₀.₆Ho₀.₄O₂.₁ on 4H-SiC", "family": "amorphous insulators on GaN and silicon carbide", "design": {"channel": "4H-SiC", "host": "Ta", "guest": "Ho", "share": 0.4, "nitrogen": 0}, "what": "one periodic stack of amorphous Ta₀.₆Ho₀.₄O₂.₁ and 4H-SiC(0001), with two interfaces", "formula": "Ho12Ta18C120H24O75Si120", "method": "Quenched from the melt with the learned potential PET-MAD, and partly relaxed in r²SCAN (our DFT code) with the channel's inner planes held. The barriers use this stack's line-up, HSE06 edges for the channel, and dielectric-dependent PBE0 edges for the vibrating glass. The channel is two mirrored halves, whose backs are capped with hydrogen and face each other across a gap.", "check_against_measurements": {"summary": "Barriers for holes were compared with 18 photoemission values from three groups, mostly of simple oxides on GaN. A change of insulator within one group's values was 0.63 eV off, against 1.03 eV for predicting no change, but among the metal oxides alone it was hardly better than predicting no change. Barriers for electrons failed the same check (1.6 eV off, no better than no change), and oxynitrides, the interface's own dipole and the other properties are unchecked.", "properties": {"barrier for holes": {"bar": "missed, with an error in a change of 0.63 eV, where 0.5 was allowed and predicting no change gives 1.03", "least_change_taken_as_resolved": "0.65 eV"}}, "failed": {"barrier for electrons": "an error in a change of 1.63 eV, against a bar of 0.50 and 1.60 for predicting no change"}}, "known_limit": "Against 12 measured cases on GaN and SiC, ten of this method's conduction edges were within about 0.8 eV, as often high as low. MgO's was about 3 eV too low, and that of an oxide of Al and Ti 1.5 eV too high. So a change in the barrier for electrons between insulators was no better than predicting none. Where our DFT code holds a lanthanide's 4f shell in the core, it uses pslibrary's PAW files with an added f projector. That projector was set by agreement with VASP, so a repeat in VASP isn't wholly independent.", "caveats": ["The learned potential treated Ho as Y. DFT has Ho with its 4f shell in the core, so the edges leave out any 4f levels.", "By our own rule, a cell is partly crystallised if its cations' strongest Bragg peak is over half a perfect crystal's. Glassy ones have 0.15 to 0.4 of it, and some lie between.", "The hybrid's gaps of these glasses can miss those of real films by about 2 eV either way. Silica's is 9.9 eV against a measured 8.9 (Afanas'ev and Stesmans, 2000), and MgO's barriers on GaN are 2.3 eV for holes and 0.1 for electrons, against a measured 1.2 and 2.8 (Supardan and colleagues, 2019)."], "quench_ps": 13.8, "partly_crystallised": false, "strongest_bragg_peak_of_the_cations": 0.348, "barriers_ev": {"electrons": 0.085, "holes": 2.636}, "r2scan_gap_at_one_k_point_ev": 2.297, "largest_force_left_ev_angstrom": 0.281, "structure_from_learned_potential": {"lattice_angstrom": [[9.228, 5.328, 0.0], [-9.228, 5.328, 0.0], [0.0, 0.0, 45.712]], "sites_fractional": [["Si", 0.0034, 0.5038, 0.599], ["Si", 0.164, 0.8342, 0.597], ["Si", 0.9993, 0.0041, 0.5997], ["Si", 0.1637, 0.3363, 0.5983], ["Si", 0.3378, 0.6696, 0.5997], ["Si", 0.3295, 0.1643, 0.599], ["Si", 0.4935, 0.4932, 0.6011], ["Si", 0.6694, 0.8329, 0.6011], ["Si", 0.4959, 0.9982, 0.601], ["Si", 0.6609, 0.3305, 0.6004], ["Si", 0.8312, 0.6634, 0.6006], ["Si", 0.8319, 0.166, 0.599], ["C", 0.1698, 0.6688, 0.5853], ["C", 0.3331, 0.0008, 0.5852], ["C", 0.1659, 0.1687, 0.5856], ["C", 0.3332, 0.501, 0.5859], ["C", 0.5033, 0.8357, 0.5865], ["C", 0.4962, 0.331, 0.5859], ["C", 0.6627, 0.6623, 0.5874], ["C", 0.8319, 0.9992, 0.5856], ["C", 0.6632, 0.1647, 0.5868], ["C", 0.8318, 0.4978, 0.5863], ["C", 0.9954, 0.8336, 0.5857], ["C", 0.9973, 0.3343, 0.585], ["Si", 0.1674, 0.6668, 0.5442], ["Si", 0.3339, 0.0005, 0.5442], ["Si", 0.1665, 0.1669, 0.5444], ["Si", 0.3338, 0.5004, 0.5446], ["Si", 0.5009, 0.8341, 0.545], ["Si", 0.4994, 0.3332, 0.5446], ["Si", 0.6655, 0.6656, 0.5453], ["Si", 0.8328, 0.9995, 0.5445], ["Si", 0.6658, 0.1661, 0.545], ["Si", 0.8329, 0.4994, 0.5449], ["Si", 0.9985, 0.8333, 0.5445], ["Si", 0.9992, 0.3334, 0.5441], ["C", 0.1667, 0.5, 0.5308], ["C", 0.3333, 0.8333, 0.5308], ["C", 0.1667, 1.0, 0.5308], ["C", 0.3333, 0.3333, 0.5308], ["C", 0.5, 0.6667, 0.5308], ["C", 0.5, 0.1667, 0.5308], ["C", 0.6667, 0.5, 0.5308], ["C", 0.8333, 0.8333, 0.5308], ["C", 0.6667, 1.0, 0.5308], ["C", 0.8333, 0.3333, 0.5308], ["C", 0.0, 0.6667, 0.5308], ["C", 0.0, 0.1667, 0.5308], ["Si", 0.1667, 0.5, 0.4893], ["Si", 0.3333, 0.8333, 0.4893], ["Si", 0.1667, 1.0, 0.4893], ["Si", 0.3333, 0.3333, 0.4893], ["Si", 0.5, 0.6667, 0.4893], ["Si", 0.5, 0.1667, 0.4893], ["Si", 0.6667, 0.5, 0.4893], ["Si", 0.8333, 0.8333, 0.4893], ["Si", 0.6667, 1.0, 0.4893], ["Si", 0.8333, 0.3333, 0.4893], ["Si", 0.0, 0.6667, 0.4893], ["Si", 0.0, 0.1667, 0.4893], ["C", 0.1667, 0.6667, 0.4755], ["C", 0.3333, 0.0, 0.4755], ["C", 0.1667, 0.1667, 0.4755], ["C", 0.3333, 0.5, 0.4755], ["C", 0.5, 0.8333, 0.4755], ["C", 0.5, 0.3333, 0.4755], ["C", 0.6667, 0.6667, 0.4755], ["C", 0.8333, 0.0, 0.4755], ["C", 0.6667, 0.1667, 0.4755], ["C", 0.8333, 0.5, 0.4755], ["C", 0.0, 0.8333, 0.4755], ["C", 0.0, 0.3333, 0.4755], ["Si", 0.1667, 0.6667, 0.4342], ["Si", 0.3333, 0.0, 0.4342], ["Si", 0.1667, 0.1667, 0.4342], ["Si", 0.3333, 0.5, 0.4342], ["Si", 0.5, 0.8333, 0.4342], ["Si", 0.5, 0.3333, 0.4342], ["Si", 0.6667, 0.6667, 0.4342], ["Si", 0.8333, 0.0, 0.4342], ["Si", 0.6667, 0.1667, 0.4342], ["Si", 0.8333, 0.5, 0.4342], ["Si", 0.0, 0.8333, 0.4342], ["Si", 0.0, 0.3333, 0.4342], ["C", 1.0, 0.5, 0.4206], ["C", 0.1667, 0.8333, 0.4206], ["C", 0.0, 0.0, 0.4206], ["C", 0.1667, 0.3333, 0.4206], ["C", 0.3333, 0.6667, 0.4206], ["C", 0.3333, 0.1667, 0.4206], ["C", 0.5, 0.5, 0.4206], ["C", 0.6667, 0.8333, 0.4206], ["C", 0.5, 1.0, 0.4206], ["C", 0.6667, 0.3333, 0.4206], ["C", 0.8333, 0.6667, 0.4206], ["C", 0.8333, 0.1667, 0.4206], ["Si", 1.0, 0.5, 0.3792], ["Si", 0.1667, 0.8333, 0.3792], ["Si", 0.0, 0.0, 0.3792], ["Si", 0.1667, 0.3333, 0.3792], ["Si", 0.3333, 0.6667, 0.3792], ["Si", 0.3333, 0.1667, 0.3792], ["Si", 0.5, 0.5, 0.3792], ["Si", 0.6667, 0.8333, 0.3792], ["Si", 0.5, 1.0, 0.3792], ["Si", 0.6667, 0.3333, 0.3792], ["Si", 0.8333, 0.6667, 0.3792], ["Si", 0.8333, 0.1667, 0.3792], ["C", 0.1667, 0.6667, 0.3654], ["C", 0.3333, 0.0, 0.3654], ["C", 0.1667, 0.1667, 0.3654], ["C", 0.3333, 0.5, 0.3654], ["C", 0.5, 0.8333, 0.3654], ["C", 0.5, 0.3333, 0.3654], ["C", 0.6667, 0.6667, 0.3654], ["C", 0.8333, 0.0, 0.3654], ["C", 0.6667, 0.1667, 0.3654], ["C", 0.8333, 0.5, 0.3654], ["C", 0.0, 0.8333, 0.3654], ["C", 0.0, 0.3333, 0.3654], ["H", 0.1667, 0.6667, 0.342], ["H", 0.3333, 0.0, 0.342], ["H", 0.1667, 0.1667, 0.342], ["H", 0.3333, 0.5, 0.342], ["H", 0.5, 0.8333, 0.342], ["H", 0.5, 0.3333, 0.342], ["H", 0.6667, 0.6667, 0.342], ["H", 0.8333, 0.0, 0.342], ["H", 0.6667, 0.1667, 0.342], ["H", 0.8333, 0.5, 0.342], ["H", 0.0, 0.8333, 0.342], ["H", 0.0, 0.3333, 0.342], ["Si", 0.0037, 0.5041, 0.0009], ["Si", 0.1688, 0.8366, 0.9989], ["Si", 0.0043, 0.0055, 0.0011], ["Si", 0.1708, 0.3372, 0.0013], ["Si", 0.3378, 0.6701, 0.0008], ["Si", 0.339, 0.1749, 0.9996], ["Si", 0.508, 0.5113, 0.998], ["Si", 0.6735, 0.8375, 0.0003], ["Si", 0.5005, 0.0019, 0.9988], ["Si", 0.671, 0.3387, 0.9985], ["Si", 0.8343, 0.673, 0.9992], ["Si", 0.8397, 0.1701, 0.9989], ["C", 0.1702, 0.6703, 0.0139], ["C", 0.3361, 0.0044, 0.0133], ["C", 0.1712, 0.1716, 0.0144], ["C", 0.3379, 0.5034, 0.0136], ["C", 0.5042, 0.8371, 0.0131], ["C", 0.5066, 0.3417, 0.0125], ["C", 0.6705, 0.6719, 0.0145], ["C", 0.8367, 0.0046, 0.0142], ["C", 0.6703, 0.1702, 0.0119], ["C", 0.8364, 0.5048, 0.0126], ["C", 0.0023, 0.8366, 0.0133], ["C", 0.0025, 0.3365, 0.014], ["Si", 0.1673, 0.6675, 0.0551], ["Si", 0.3338, 0.0007, 0.0545], ["Si", 0.1676, 0.1674, 0.0553], ["Si", 0.3346, 0.5005, 0.055], ["Si", 0.5007, 0.834, 0.0548], ["Si", 0.5014, 0.3351, 0.0543], ["Si", 0.6672, 0.6674, 0.0551], ["Si", 0.8337, 0.0007, 0.0552], ["Si", 0.6671, 0.1673, 0.0542], ["Si", 0.8334, 0.5008, 0.0546], ["Si", 0.0002, 0.8337, 0.0547], ["Si", 0.0, 0.3335, 0.0552], ["C", 0.1667, 0.5, 0.0687], ["C", 0.3333, 0.8333, 0.0687], ["C", 0.1667, 1.0, 0.0687], ["C", 0.3333, 0.3333, 0.0687], ["C", 0.5, 0.6667, 0.0687], ["C", 0.5, 0.1667, 0.0687], ["C", 0.6667, 0.5, 0.0687], ["C", 0.8333, 0.8333, 0.0687], ["C", 0.6667, 1.0, 0.0687], ["C", 0.8333, 0.3333, 0.0687], ["C", 0.0, 0.6667, 0.0687], ["C", 0.0, 0.1667, 0.0687], ["Si", 0.1667, 0.5, 0.1102], ["Si", 0.3333, 0.8333, 0.1102], ["Si", 0.1667, 1.0, 0.1102], ["Si", 0.3333, 0.3333, 0.1102], ["Si", 0.5, 0.6667, 0.1102], ["Si", 0.5, 0.1667, 0.1102], ["Si", 0.6667, 0.5, 0.1102], ["Si", 0.8333, 0.8333, 0.1102], ["Si", 0.6667, 1.0, 0.1102], ["Si", 0.8333, 0.3333, 0.1102], ["Si", 0.0, 0.6667, 0.1102], ["Si", 0.0, 0.1667, 0.1102], ["C", 0.1667, 0.6667, 0.124], ["C", 0.3333, 0.0, 0.124], ["C", 0.1667, 0.1667, 0.124], ["C", 0.3333, 0.5, 0.124], ["C", 0.5, 0.8333, 0.124], ["C", 0.5, 0.3333, 0.124], ["C", 0.6667, 0.6667, 0.124], ["C", 0.8333, 0.0, 0.124], ["C", 0.6667, 0.1667, 0.124], ["C", 0.8333, 0.5, 0.124], ["C", 0.0, 0.8333, 0.124], ["C", 0.0, 0.3333, 0.124], ["Si", 0.1667, 0.6667, 0.1653], ["Si", 0.3333, 0.0, 0.1653], ["Si", 0.1667, 0.1667, 0.1653], ["Si", 0.3333, 0.5, 0.1653], ["Si", 0.5, 0.8333, 0.1653], ["Si", 0.5, 0.3333, 0.1653], ["Si", 0.6667, 0.6667, 0.1653], ["Si", 0.8333, 0.0, 0.1653], ["Si", 0.6667, 0.1667, 0.1653], ["Si", 0.8333, 0.5, 0.1653], ["Si", 0.0, 0.8333, 0.1653], ["Si", 0.0, 0.3333, 0.1653], ["C", 1.0, 0.5, 0.1789], ["C", 0.1667, 0.8333, 0.1789], ["C", 0.0, 0.0, 0.1789], ["C", 0.1667, 0.3333, 0.1789], ["C", 0.3333, 0.6667, 0.1789], ["C", 0.3333, 0.1667, 0.1789], ["C", 0.5, 0.5, 0.1789], ["C", 0.6667, 0.8333, 0.1789], ["C", 0.5, 1.0, 0.1789], ["C", 0.6667, 0.3333, 0.1789], ["C", 0.8333, 0.6667, 0.1789], ["C", 0.8333, 0.1667, 0.1789], ["Si", 1.0, 0.5, 0.2203], ["Si", 0.1667, 0.8333, 0.2203], ["Si", 0.0, 0.0, 0.2203], ["Si", 0.1667, 0.3333, 0.2203], ["Si", 0.3333, 0.6667, 0.2203], ["Si", 0.3333, 0.1667, 0.2203], ["Si", 0.5, 0.5, 0.2203], ["Si", 0.6667, 0.8333, 0.2203], ["Si", 0.5, 1.0, 0.2203], ["Si", 0.6667, 0.3333, 0.2203], ["Si", 0.8333, 0.6667, 0.2203], ["Si", 0.8333, 0.1667, 0.2203], ["C", 0.1667, 0.6667, 0.2341], ["C", 0.3333, 0.0, 0.2341], ["C", 0.1667, 0.1667, 0.2341], ["C", 0.3333, 0.5, 0.2341], ["C", 0.5, 0.8333, 0.2341], ["C", 0.5, 0.3333, 0.2341], ["C", 0.6667, 0.6667, 0.2341], ["C", 0.8333, 0.0, 0.2341], ["C", 0.6667, 0.1667, 0.2341], ["C", 0.8333, 0.5, 0.2341], ["C", 0.0, 0.8333, 0.2341], ["C", 0.0, 0.3333, 0.2341], ["H", 0.1667, 0.6667, 0.2575], ["H", 0.3333, 0.0, 0.2575], ["H", 0.1667, 0.1667, 0.2575], ["H", 0.3333, 0.5, 0.2575], ["H", 0.5, 0.8333, 0.2575], ["H", 0.5, 0.3333, 0.2575], ["H", 0.6667, 0.6667, 0.2575], ["H", 0.8333, 0.0, 0.2575], ["H", 0.6667, 0.1667, 0.2575], ["H", 0.8333, 0.5, 0.2575], ["H", 0.0, 0.8333, 0.2575], ["H", 0.0, 0.3333, 0.2575], ["O", 0.0002, 0.0225, 0.6354], ["O", 0.82, 0.9419, 0.8529], ["O", 0.1643, 0.3416, 0.9649], ["Ta", 0.991, 0.1881, 0.662], ["O", 0.1178, 0.5944, 0.7172], ["O", 0.9126, 0.4846, 0.7656], ["Ho", 0.4168, 0.4496, 0.7427], ["O", 0.5985, 0.7891, 0.9115], ["O", 0.6818, 0.9049, 0.7591], ["Ta", 0.0447, 0.1639, 0.9357], ["O", 0.8518, 0.424, 0.9051], ["Ta", 0.5232, 0.9046, 0.7811], ["O", 0.9031, 0.6433, 0.6924], ["O", 0.6652, 0.0664, 0.8656], ["Ta", 0.5845, 0.4617, 0.8457], ["O", 0.2194, 0.2929, 0.6817], ["O", 0.7722, 0.3746, 0.712], ["O", 0.8521, 0.1661, 0.9629], ["O", 0.4175, 0.1511, 0.6847], ["Ho", 0.9024, 0.4878, 0.8115], ["O", 0.5297, 0.5911, 0.8569], ["O", 0.203, 0.3115, 0.7696], ["O", 0.6266, 0.5043, 0.9141], ["O", 0.0526, 0.1482, 0.8304], ["O", 0.4691, 0.2801, 0.756], ["O", 0.8483, 0.7818, 0.9095], ["Ta", 0.9275, 0.5533, 0.7275], ["O", 0.1141, 0.8712, 0.8521], ["Ta", 0.223, 0.798, 0.8368], ["O", 0.3516, 0.6712, 0.6355], ["O", 0.2159, 0.0615, 0.7874], ["O", 0.6708, 0.3071, 0.8049], ["O", 0.1533, 0.3425, 0.6337], ["O", 0.4667, 0.46, 0.6372], ["O", 0.4216, 0.0878, 0.8301], ["O", 0.9022, 0.3021, 0.8413], ["Ta", 0.1002, 0.8709, 0.7693], ["O", 0.5257, 0.5437, 0.9632], ["Ho", 0.5226, 0.8428, 0.6659], ["Ho", 0.5563, 0.1877, 0.7231], ["O", 0.2842, 0.8071, 0.6796], ["O", 0.573, 0.3104, 0.8713], ["O", 0.6861, 0.8428, 0.9642], ["O", 0.9236, 0.7287, 0.7467], ["O", 0.1701, 0.8354, 0.9637], ["O", 0.6817, 0.3472, 0.9618], ["O", 0.8885, 0.077, 0.9102], ["O", 0.3909, 0.855, 0.861], ["O", 0.6188, 0.6171, 0.76], ["O", 0.4012, 0.7286, 0.7568], ["Ta", 0.1705, 0.5245, 0.9421], ["O", 0.0147, 0.5034, 0.9644], ["O", 0.499, 0.9485, 0.7128], ["O", 0.6378, 0.9478, 0.8152], ["Ta", 0.689, 0.6909, 0.9348], ["O", 0.8411, 0.1643, 0.6348], ["Ho", 0.995, 0.946, 0.8803], ["Ta", 0.6744, 0.3597, 0.9209], ["O", 0.1475, 0.0982, 0.9141], ["O", 0.1748, 0.6222, 0.9091], ["O", 0.0198, 0.5198, 0.6346], ["O", 0.2302, 0.8663, 0.7428], ["O", 0.8332, 0.6568, 0.6362], ["O", 0.6477, 0.3284, 0.6358], ["O", 0.4553, 0.3629, 0.8143], ["Ta", 0.3938, 0.317, 0.6682], ["O", 0.8989, 0.0393, 0.6872], ["O", 0.4973, 0.9965, 0.9629], ["O", 0.3295, 0.024, 0.8899], ["O", 0.5789, 0.1537, 0.9134], ["O", 0.322, 0.1534, 0.6356], ["Ta", 0.3281, 0.7667, 0.7221], ["O", 0.0105, 0.0258, 0.9658], ["O", 0.1109, 0.3576, 0.9145], ["O", 0.3828, 0.6472, 0.6993], ["Ho", 0.582, 0.8157, 0.8648], ["O", 0.9661, 0.9584, 0.7664], ["Ta", 0.8335, 0.1037, 0.8318], ["Ho", 0.8874, 0.831, 0.6702], ["O", 0.8924, 0.1444, 0.791], ["O", 0.5252, 0.0748, 0.7689], ["Ho", 0.3131, 0.0138, 0.9375], ["Ho", 0.8306, 0.4606, 0.662], ["Ta", 0.763, 0.7924, 0.7463], ["O", 0.3302, 0.6575, 0.9645], ["O", 0.8185, 0.6773, 0.9638], ["Ho", 0.028, 0.44, 0.8797], ["O", 0.7263, 0.7757, 0.7076], ["O", 0.3431, 0.1852, 0.9644], ["O", 0.6784, 0.8336, 0.637], ["O", 0.9783, 0.3418, 0.6792], ["Ho", 0.6744, 0.007, 0.9337], ["Ta", 0.2727, 0.9669, 0.6637], ["Ta", 0.4822, 0.2129, 0.7954], ["O", 0.3479, 0.8321, 0.8028], ["Ho", 0.1886, 0.5294, 0.668], ["O", 0.0699, 0.7464, 0.7996], ["Ta", 0.0755, 0.1464, 0.7892], ["Ta", 0.4951, 0.0913, 0.869], ["O", 0.121, 0.9497, 0.6839], ["O", 0.772, 0.5679, 0.8339], ["O", 0.4772, 0.9856, 0.6371], ["O", 0.1079, 0.5975, 0.8425], ["O", 0.5031, 0.4184, 0.7005], ["O", 0.1627, 0.8481, 0.6322]]}, "structure_after_r2scan": {"lattice_angstrom": [[9.228, 5.328, 0.0], [-9.228, 5.328, 0.0], [0.0, 0.0, 45.712]], "sites_fractional": [["Si", 0.002, 0.498, 0.6006], ["Si", 0.1619, 0.8316, 0.5979], ["Si", 0.9967, 0.9986, 0.599], ["Si", 0.162, 0.3275, 0.5989], ["Si", 0.3339, 0.6658, 0.6001], ["Si", 0.3287, 0.1615, 0.5987], ["Si", 0.4945, 0.4945, 0.5997], ["Si", 0.6671, 0.8296, 0.6001], ["Si", 0.4929, 0.995, 0.6003], ["Si", 0.6573, 0.3291, 0.6005], ["Si", 0.8299, 0.6615, 0.6009], ["Si", 0.8265, 0.1639, 0.5977], ["C", 0.166, 0.6653, 0.5863], ["C", 0.33, 0.9973, 0.5851], ["C", 0.1642, 0.1632, 0.5855], ["C", 0.3293, 0.4967, 0.5863], ["C", 0.5, 0.8319, 0.5863], ["C", 0.4946, 0.3294, 0.5855], ["C", 0.6634, 0.6611, 0.5867], ["C", 0.8304, 0.9983, 0.5854], ["C", 0.6596, 0.1639, 0.5864], ["C", 0.8309, 0.495, 0.5874], ["C", 0.9937, 0.8298, 0.5859], ["C", 0.9968, 0.3304, 0.5856], ["Si", 0.1667, 0.6662, 0.5447], ["Si", 0.3331, 0.9997, 0.5441], ["Si", 0.1664, 0.1661, 0.5442], ["Si", 0.3327, 0.4995, 0.5447], ["Si", 0.5001, 0.8332, 0.5448], ["Si", 0.4991, 0.3326, 0.5443], ["Si", 0.6661, 0.6655, 0.5449], ["Si", 0.8327, 0.9995, 0.5443], ["Si", 0.665, 0.1661, 0.5446], ["Si", 0.8329, 0.4989, 0.5452], ["Si", 0.9982, 0.8325, 0.5445], ["Si", 0.9996, 0.3331, 0.5444], ["C", 0.1667, 0.5, 0.5308], ["C", 0.3333, 0.8333, 0.5308], ["C", 0.1667, 1.0, 0.5308], ["C", 0.3333, 0.3333, 0.5308], ["C", 0.5, 0.6667, 0.5308], ["C", 0.5, 0.1667, 0.5308], ["C", 0.6667, 0.5, 0.5308], ["C", 0.8333, 0.8333, 0.5308], ["C", 0.6667, 1.0, 0.5308], ["C", 0.8333, 0.3333, 0.5308], ["C", 0.0, 0.6667, 0.5308], ["C", 0.0, 0.1667, 0.5308], ["Si", 0.1667, 0.5, 0.4893], ["Si", 0.3333, 0.8333, 0.4893], ["Si", 0.1667, 1.0, 0.4893], ["Si", 0.3333, 0.3333, 0.4893], ["Si", 0.5, 0.6667, 0.4893], ["Si", 0.5, 0.1667, 0.4893], ["Si", 0.6667, 0.5, 0.4893], ["Si", 0.8333, 0.8333, 0.4893], ["Si", 0.6667, 1.0, 0.4893], ["Si", 0.8333, 0.3333, 0.4893], ["Si", 0.0, 0.6667, 0.4893], ["Si", 0.0, 0.1667, 0.4893], ["C", 0.1667, 0.6667, 0.4755], ["C", 0.3333, 0.0, 0.4755], ["C", 0.1667, 0.1667, 0.4755], ["C", 0.3333, 0.5, 0.4755], ["C", 0.5, 0.8333, 0.4755], ["C", 0.5, 0.3333, 0.4755], ["C", 0.6667, 0.6667, 0.4755], ["C", 0.8333, 0.0, 0.4755], ["C", 0.6667, 0.1667, 0.4755], ["C", 0.8333, 0.5, 0.4755], ["C", 0.0, 0.8333, 0.4755], ["C", 0.0, 0.3333, 0.4755], ["Si", 0.1667, 0.6667, 0.4342], ["Si", 0.3333, 0.0, 0.4342], ["Si", 0.1667, 0.1667, 0.4342], ["Si", 0.3333, 0.5, 0.4342], ["Si", 0.5, 0.8333, 0.4342], ["Si", 0.5, 0.3333, 0.4342], ["Si", 0.6667, 0.6667, 0.4342], ["Si", 0.8333, 0.0, 0.4342], ["Si", 0.6667, 0.1667, 0.4342], ["Si", 0.8333, 0.5, 0.4342], ["Si", 0.0, 0.8333, 0.4342], ["Si", 0.0, 0.3333, 0.4342], ["C", 1.0, 0.5, 0.4206], ["C", 0.1667, 0.8333, 0.4206], ["C", 0.0, 0.0, 0.4206], ["C", 0.1667, 0.3333, 0.4206], ["C", 0.3333, 0.6667, 0.4206], ["C", 0.3333, 0.1667, 0.4206], ["C", 0.5, 0.5, 0.4206], ["C", 0.6667, 0.8333, 0.4206], ["C", 0.5, 1.0, 0.4206], ["C", 0.6667, 0.3333, 0.4206], ["C", 0.8333, 0.6667, 0.4206], ["C", 0.8333, 0.1667, 0.4206], ["Si", 1.0, 0.5, 0.3792], ["Si", 0.1667, 0.8333, 0.3792], ["Si", 0.0, 0.0, 0.3792], ["Si", 0.1667, 0.3333, 0.3792], ["Si", 0.3333, 0.6667, 0.3792], ["Si", 0.3333, 0.1667, 0.3792], ["Si", 0.5, 0.5, 0.3792], ["Si", 0.6667, 0.8333, 0.3792], ["Si", 0.5, 1.0, 0.3792], ["Si", 0.6667, 0.3333, 0.3792], ["Si", 0.8333, 0.6667, 0.3792], ["Si", 0.8333, 0.1667, 0.3792], ["C", 0.1667, 0.6667, 0.3654], ["C", 0.3333, 0.0, 0.3654], ["C", 0.1667, 0.1667, 0.3654], ["C", 0.3333, 0.5, 0.3654], ["C", 0.5, 0.8333, 0.3654], ["C", 0.5, 0.3333, 0.3654], ["C", 0.6667, 0.6667, 0.3654], ["C", 0.8333, 0.0, 0.3654], ["C", 0.6667, 0.1667, 0.3654], ["C", 0.8333, 0.5, 0.3654], ["C", 0.0, 0.8333, 0.3654], ["C", 0.0, 0.3333, 0.3654], ["H", 0.1667, 0.6667, 0.342], ["H", 0.3333, 0.0, 0.342], ["H", 0.1667, 0.1667, 0.342], ["H", 0.3333, 0.5, 0.342], ["H", 0.5, 0.8333, 0.342], ["H", 0.5, 0.3333, 0.342], ["H", 0.6667, 0.6667, 0.342], ["H", 0.8333, 0.0, 0.342], ["H", 0.6667, 0.1667, 0.342], ["H", 0.8333, 0.5, 0.342], ["H", 0.0, 0.8333, 0.342], ["H", 0.0, 0.3333, 0.342], ["Si", 0.0016, 0.5016, 0.0012], ["Si", 0.1668, 0.8349, 0.9991], ["Si", 0.002, 0.0025, 0.0018], ["Si", 0.1676, 0.334, 0.0015], ["Si", 0.3345, 0.6671, 0.0005], ["Si", 0.3366, 0.1728, 0.0], ["Si", 0.5055, 0.5079, 0.9986], ["Si", 0.671, 0.8352, 0.0003], ["Si", 0.4979, 0.9997, 0.9987], ["Si", 0.6688, 0.3363, 0.9997], ["Si", 0.8327, 0.6709, 0.9996], ["Si", 0.8362, 0.1666, 0.9987], ["C", 0.1683, 0.6685, 0.0137], ["C", 0.3344, 0.0027, 0.0133], ["C", 0.169, 0.1694, 0.0146], ["C", 0.3355, 0.5011, 0.0134], ["C", 0.5016, 0.8345, 0.0128], ["C", 0.5042, 0.3392, 0.013], ["C", 0.6686, 0.6699, 0.0145], ["C", 0.8344, 0.002, 0.0142], ["C", 0.6681, 0.1676, 0.012], ["C", 0.8352, 0.5032, 0.0129], ["C", 0.0006, 0.8343, 0.0136], ["C", 0.9998, 0.3338, 0.0139], ["Si", 0.1671, 0.6672, 0.055], ["Si", 0.3335, 0.0004, 0.0546], ["Si", 0.1673, 0.1671, 0.0554], ["Si", 0.3341, 0.5001, 0.0549], ["Si", 0.5001, 0.8333, 0.0546], ["Si", 0.5009, 0.3346, 0.0546], ["Si", 0.6669, 0.6672, 0.0552], ["Si", 0.8331, 0.0002, 0.0552], ["Si", 0.6667, 0.1666, 0.0543], ["Si", 0.8335, 0.5007, 0.0548], ["Si", 0.9999, 0.8332, 0.0549], ["Si", 0.9994, 0.3328, 0.0551], ["C", 0.1667, 0.5, 0.0687], ["C", 0.3333, 0.8333, 0.0687], ["C", 0.1667, 1.0, 0.0687], ["C", 0.3333, 0.3333, 0.0687], ["C", 0.5, 0.6667, 0.0687], ["C", 0.5, 0.1667, 0.0687], ["C", 0.6667, 0.5, 0.0687], ["C", 0.8333, 0.8333, 0.0687], ["C", 0.6667, 1.0, 0.0687], ["C", 0.8333, 0.3333, 0.0687], ["C", 0.0, 0.6667, 0.0687], ["C", 0.0, 0.1667, 0.0687], ["Si", 0.1667, 0.5, 0.1102], ["Si", 0.3333, 0.8333, 0.1102], ["Si", 0.1667, 1.0, 0.1102], ["Si", 0.3333, 0.3333, 0.1102], ["Si", 0.5, 0.6667, 0.1102], ["Si", 0.5, 0.1667, 0.1102], ["Si", 0.6667, 0.5, 0.1102], ["Si", 0.8333, 0.8333, 0.1102], ["Si", 0.6667, 1.0, 0.1102], ["Si", 0.8333, 0.3333, 0.1102], ["Si", 0.0, 0.6667, 0.1102], ["Si", 0.0, 0.1667, 0.1102], ["C", 0.1667, 0.6667, 0.124], ["C", 0.3333, 0.0, 0.124], ["C", 0.1667, 0.1667, 0.124], ["C", 0.3333, 0.5, 0.124], ["C", 0.5, 0.8333, 0.124], ["C", 0.5, 0.3333, 0.124], ["C", 0.6667, 0.6667, 0.124], ["C", 0.8333, 0.0, 0.124], ["C", 0.6667, 0.1667, 0.124], ["C", 0.8333, 0.5, 0.124], ["C", 0.0, 0.8333, 0.124], ["C", 0.0, 0.3333, 0.124], ["Si", 0.1667, 0.6667, 0.1653], ["Si", 0.3333, 0.0, 0.1653], ["Si", 0.1667, 0.1667, 0.1653], ["Si", 0.3333, 0.5, 0.1653], ["Si", 0.5, 0.8333, 0.1653], ["Si", 0.5, 0.3333, 0.1653], ["Si", 0.6667, 0.6667, 0.1653], ["Si", 0.8333, 0.0, 0.1653], ["Si", 0.6667, 0.1667, 0.1653], ["Si", 0.8333, 0.5, 0.1653], ["Si", 0.0, 0.8333, 0.1653], ["Si", 0.0, 0.3333, 0.1653], ["C", 1.0, 0.5, 0.1789], ["C", 0.1667, 0.8333, 0.1789], ["C", 0.0, 0.0, 0.1789], ["C", 0.1667, 0.3333, 0.1789], ["C", 0.3333, 0.6667, 0.1789], ["C", 0.3333, 0.1667, 0.1789], ["C", 0.5, 0.5, 0.1789], ["C", 0.6667, 0.8333, 0.1789], ["C", 0.5, 1.0, 0.1789], ["C", 0.6667, 0.3333, 0.1789], ["C", 0.8333, 0.6667, 0.1789], ["C", 0.8333, 0.1667, 0.1789], ["Si", 1.0, 0.5, 0.2203], ["Si", 0.1667, 0.8333, 0.2203], ["Si", 0.0, 0.0, 0.2203], ["Si", 0.1667, 0.3333, 0.2203], ["Si", 0.3333, 0.6667, 0.2203], ["Si", 0.3333, 0.1667, 0.2203], ["Si", 0.5, 0.5, 0.2203], ["Si", 0.6667, 0.8333, 0.2203], ["Si", 0.5, 1.0, 0.2203], ["Si", 0.6667, 0.3333, 0.2203], ["Si", 0.8333, 0.6667, 0.2203], ["Si", 0.8333, 0.1667, 0.2203], ["C", 0.1667, 0.6667, 0.2341], ["C", 0.3333, 0.0, 0.2341], ["C", 0.1667, 0.1667, 0.2341], ["C", 0.3333, 0.5, 0.2341], ["C", 0.5, 0.8333, 0.2341], ["C", 0.5, 0.3333, 0.2341], ["C", 0.6667, 0.6667, 0.2341], ["C", 0.8333, 0.0, 0.2341], ["C", 0.6667, 0.1667, 0.2341], ["C", 0.8333, 0.5, 0.2341], ["C", 0.0, 0.8333, 0.2341], ["C", 0.0, 0.3333, 0.2341], ["H", 0.1667, 0.6667, 0.2575], ["H", 0.3333, 0.0, 0.2575], ["H", 0.1667, 0.1667, 0.2575], ["H", 0.3333, 0.5, 0.2575], ["H", 0.5, 0.8333, 0.2575], ["H", 0.5, 0.3333, 0.2575], ["H", 0.6667, 0.6667, 0.2575], ["H", 0.8333, 0.0, 0.2575], ["H", 0.6667, 0.1667, 0.2575], ["H", 0.8333, 0.5, 0.2575], ["H", 0.0, 0.8333, 0.2575], ["H", 0.0, 0.3333, 0.2575], ["O", 0.9948, 0.0101, 0.635], ["O", 0.8416, 0.948, 0.8543], ["O", 0.1576, 0.335, 0.9649], ["Ta", 0.9595, 0.1581, 0.6584], ["O", 0.1457, 0.575, 0.7124], ["O", 0.9654, 0.4702, 0.7637], ["Ho", 0.4239, 0.3931, 0.733], ["O", 0.5892, 0.7729, 0.9122], ["O", 0.6856, 0.8405, 0.7703], ["Ta", 0.0326, 0.1511, 0.9363], ["O", 0.8261, 0.3923, 0.9051], ["Ta", 0.5304, 0.873, 0.7843], ["O", 0.9306, 0.6433, 0.6943], ["O", 0.6239, 0.0285, 0.883], ["Ta", 0.5939, 0.4507, 0.8432], ["O", 0.3144, 0.3442, 0.6867], ["O", 0.8079, 0.3623, 0.7103], ["O", 0.8447, 0.1578, 0.9626], ["O", 0.4359, 0.1422, 0.6846], ["Ho", 0.9157, 0.4591, 0.8089], ["O", 0.5551, 0.5961, 0.8519], ["O", 0.2238, 0.2797, 0.7612], ["O", 0.6127, 0.4968, 0.9135], ["O", 0.0769, 0.1267, 0.8237], ["O", 0.4797, 0.2392, 0.7515], ["O", 0.84, 0.7656, 0.9091], ["Ta", 0.9599, 0.5354, 0.7262], ["O", 0.1022, 0.8254, 0.8536], ["Ta", 0.2152, 0.7575, 0.8387], ["O", 0.3455, 0.6659, 0.6359], ["O", 0.2304, 0.033, 0.7846], ["O", 0.6934, 0.2845, 0.7968], ["O", 0.1489, 0.3136, 0.635], ["O", 0.4814, 0.4724, 0.6358], ["O", 0.4443, 0.0746, 0.8287], ["O", 0.9004, 0.268, 0.8398], ["Ta", 0.1087, 0.8392, 0.769], ["O", 0.523, 0.5377, 0.9634], ["Ho", 0.5269, 0.8462, 0.6631], ["Ho", 0.5866, 0.1686, 0.7205], ["O", 0.2977, 0.8249, 0.6814], ["O", 0.5591, 0.2942, 0.8689], ["O", 0.6809, 0.8378, 0.964], ["O", 0.9214, 0.6827, 0.7509], ["O", 0.1677, 0.8349, 0.964], ["O", 0.6781, 0.3457, 0.9632], ["O", 0.8766, 0.0569, 0.9116], ["O", 0.3841, 0.8343, 0.8623], ["O", 0.6102, 0.5597, 0.7548], ["O", 0.4149, 0.7234, 0.7549], ["Ta", 0.1627, 0.5128, 0.9422], ["O", 0.0108, 0.4975, 0.9645], ["O", 0.5253, 0.9411, 0.7106], ["O", 0.6603, 0.9632, 0.8187], ["Ta", 0.6812, 0.6825, 0.9359], ["O", 0.8195, 0.1635, 0.6343], ["Ho", 0.0007, 0.9222, 0.8828], ["Ta", 0.6574, 0.3535, 0.923], ["O", 0.1394, 0.0852, 0.9152], ["O", 0.1507, 0.5982, 0.9083], ["O", 0.0129, 0.4978, 0.6366], ["O", 0.2241, 0.8275, 0.7407], ["O", 0.8335, 0.6552, 0.637], ["O", 0.6382, 0.3313, 0.6367], ["O", 0.4789, 0.3433, 0.8108], ["Ta", 0.4543, 0.3283, 0.6645], ["O", 0.8518, 0.0073, 0.6826], ["O", 0.4927, 0.993, 0.9628], ["O", 0.3027, 0.001, 0.8887], ["O", 0.5352, 0.1548, 0.916], ["O", 0.3295, 0.1554, 0.6356], ["Ta", 0.3499, 0.7583, 0.7194], ["O", 0.0062, 0.0175, 0.9664], ["O", 0.0998, 0.3412, 0.9143], ["O", 0.4093, 0.6545, 0.6946], ["Ho", 0.5946, 0.8164, 0.8663], ["O", 0.9792, 0.9265, 0.7641], ["Ta", 0.8683, 0.0899, 0.8258], ["Ho", 0.896, 0.8258, 0.6716], ["O", 0.9153, 0.1245, 0.7845], ["O", 0.5294, 0.0342, 0.7685], ["Ho", 0.3046, 0.0137, 0.9379], ["Ho", 0.8318, 0.4707, 0.6625], ["Ta", 0.764, 0.7416, 0.749], ["O", 0.3221, 0.6505, 0.9639], ["O", 0.8155, 0.6732, 0.964], ["Ho", 0.0036, 0.4104, 0.8816], ["O", 0.7514, 0.7656, 0.7108], ["O", 0.339, 0.1837, 0.9648], ["O", 0.6771, 0.8285, 0.6355], ["O", 0.0091, 0.3121, 0.6827], ["Ho", 0.6612, 0.9961, 0.9328], ["Ta", 0.2748, 0.9705, 0.6641], ["Ta", 0.5002, 0.1884, 0.7929], ["O", 0.3655, 0.7854, 0.8073], ["Ho", 0.2136, 0.4939, 0.6686], ["O", 0.0911, 0.7218, 0.8002], ["Ta", 0.0963, 0.1218, 0.7825], ["Ta", 0.4783, 0.0728, 0.8717], ["O", 0.1256, 0.9642, 0.6845], ["O", 0.782, 0.5322, 0.8313], ["O", 0.4753, 0.9853, 0.6361], ["O", 0.1017, 0.5572, 0.8435], ["O", 0.5879, 0.4154, 0.6944], ["O", 0.1593, 0.8467, 0.6333]]}, "definitions": "The barrier for holes is the channel's valence edge less the insulator's, and that for electrons is the insulator's conduction edge less the channel's. By our own rule, the glass's valence edge passes over one filled level for every 20 anions, which in oxides usually puts it 0.2 to 0.7 eV under the highest, and with nitrogen can put it further. Its conduction edge passes over up to as many empty levels that are spread over fewer than ten atoms.", "run_times": ["r²SCAN and HSE06 on the channel's crystal in our DFT code (8 atoms): 8 s on 16 vCPUs (Intel Xeon).", "melt, quench and vibrations of the glass with PET-MAD, 6 runs (93 atoms): 1,452 to 2,060 s each on 4 vCPUs (AMD EPYC).", "r²SCAN relaxation of the glass in our DFT code, 6 runs (93 atoms): 147 to 816 s each on 16 vCPUs (AMD EPYC, Intel Xeon).", "levels of the glass in our DFT code, once with HSE06 and twice with dielectric-dependent PBE0, 6 runs (93 atoms): 201 to 364 s each on 16 vCPUs (AMD EPYC, Intel Xeon).", "melt and quench of the insulator on the channel with PET-MAD, 10 runs (273 atoms): 1,102 to 1,738 s each on 16 vCPUs (AMD EPYC).", "r²SCAN relaxation of the stack in our DFT code, 10 runs (369 atoms): 293 to 980 s each on 16 vCPUs (Intel Xeon)."]}